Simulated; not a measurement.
{"formula": "BaAg2MgV2O8", "space_group": "P-3", "property": "point defect", "of": {"defect": "F on O's site", "site": ["O", "2d", "1/3", "2/3", 0.9815]}, "method": {"name": "DD-RSH-CAM supercell at one k-point, with the atoms held where r²SCAN left them after a search in PBEsol, and corrected for its size", "program": "Our DFT code for the hybrid's energies, with VASP 6.6.1 for the search and the defect's orbitals, our DFT code for the band gap and the permittivities, and pydefect 0.10.1 for the correction", "known_error": "Seventeen donors' levels were 0.19 eV from measured ones on average, but the six deeper than 0.1 eV were 0.4 off and the worst 1.7. Those checks against measurement, and any on this hybrid's levels in the notes, took its energies from VASP, and weren't repeated with our DFT code's, which are used here."}, "notes": ["Charges from +1 to −1 were calculated, in a supercell of 84 atoms whose images lie 9.5 Å apart. There, at one mean-value k-point, away from Γ, VASP relaxed eleven defect structures with PBEsol, and then, with r²SCAN, the best at each charge that the defect held. A relaxation stops, often at its first step in the second functional, once it is predicted to gain under 4 meV more in the first or 8 meV in the second, and that gain is counted. One that runs out of steps may have up to 50 meV left. The size correction (after Kumagai and Oba) uses a static permittivity of 10.4 to 16.7 by axis. Of two sites it is on the one that is lowest at a charge of +1, by 0.20 eV in PBEsol. Its other charges were started only there, and on another site its levels may differ.", "Each charge's spin was chosen at a k-point that splits degenerate levels, and in PBEsol unless another came close there, so a higher one may be the true one. Only the nearest neighbours are listed, so longer bonds may be left out.", "The remaining notes are on the crystal's structure and ground state.", "r²SCAN puts Cu's and Ag's filled d levels too high, so such a compound's gap is typically 0.8 to 1.5 eV too narrow, and can close."], "caution": "Some of these results are doubtful; see the notes after them.", "structure": {"cell": {"a": 5.509, "c": 7.215}, "sites": [["Ag", "2d", "1/3", "2/3", 0.3175], ["Ba", "1a", 0, 0, 0], ["Mg", "1b", 0, 0, 0.5], ["V", "2d", "1/3", "2/3", 0.7489], ["O", "2d", "1/3", "2/3", 0.9815], ["O", "6g", 0.0897, 0.3331, 0.6757]], "relaxed_in": "r²SCAN", "starting_structure": "a calculated one from the Materials Cloud three-dimensional crystals database, as copied in the data set Massive Atomic Diversity"}, "values": {"host_band_gap_eV": 5.8, "stable_charges": null, "transition_levels": [{"charges": "+1/0", "above_valence_band_eV": 2.92, "below_conduction_band_eV": 2.87}, {"charges": "0/-1", "above_valence_band_eV": null, "below_conduction_band_eV": null}]}, "ground_state": {"method": "r²SCAN", "program": "our DFT code", "energy_above_hull_meV_per_atom": 0, "magnetic_order": "none"}, "notes_on_the_results": {"notes": ["VASP then ran DD-RSH-CAM on three of the defect's structures and on the perfect cell, with the atoms held. Those are the states that were stable in r²SCAN or might become so, and the hybrid hasn't tested any other charge. The valence-band top is the perfect cell's highest level, moved by r²SCAN's step from its k-point to the true top, and the gap of 5.8 eV is DD-RSH-CAM's by our DFT code. DD-RSH-CAM's share of exact exchange falls from 100% at short range to 24% at long range, which is the inverse of the crystal's electronic permittivity, and is half way between at 0.3 Å. Where a band edge is made of d levels whose shell isn't full, DD-RSH-CAM's gap can be far too wide: by 1 to 3 eV in the monoxides from MnO to NiO (Liu et al., 2020, J. Phys.: Condens. Matter 32, 015502). In our tests it is 0.7 eV too wide in TiO₂, whose shell is empty, and in LiCoO₂, whose cobalt has no moment, it is 6.5 eV where HSE06 gives 4.2. Our DFT code then ran each of VASP's DD-RSH-CAM supercells again, with its own PAW files, starting from VASP's spins, and sought no other spin. The hybrid's energies and forces, the potentials for its size corrections and the perfect cell's levels are all our DFT code's. VASP's runs give only the shapes and heights of the defect's orbitals, which decide whether a state counts, and the atoms' shares of the spin.", "The study in r²SCAN has these doubts. At a charge of −1, but for the move of the conduction-band bottom to HSE06's, electrons are bound hardly more deeply than in the perfect crystal, if at all, and may lie on the host. So that charge isn't counted. Whether a charge more negative than 0 is stable isn't known, since that turns on an energy that this method can't give. The hybrid ran only on its structures, so a level beside a charge of −1 isn't settled here either.", "As the Fermi level rises through the gap, the defect's charge seems to go from +1 to 0, then −1. (+1/0) lies 2.92 eV above the valence-band top and 2.87 eV below the conduction-band bottom. (0/−1) isn't settled, and came out 4.24 eV above the valence-band top and 1.55 eV below the conduction-band bottom.", "Counting from the valence-band top, the study from r²SCAN's energies, in HSE06's gap of 4.4 eV, has (+1/0) at 2.82 eV; (0/−1) at 3.73 eV. That puts (+1/0) 1.61 eV and (0/−1) 0.69 eV below HSE06's conduction-band bottom. Not all of that study's levels are settled. That study's figures are by VASP.", "At a charge of +1, it has 1 V at 1.81 Å, where O had 1 V at 1.68 Å. At a charge of 0, with one unpaired electron and 95% of the atoms' spin on one V, it has 1 V at 1.90 Å, where O had 1 V at 1.68 Å, and lies 0.4 Å off the site. At a charge of −1, with two unpaired electrons and 96% of the atoms' spin on one V, it has 1 V at 2.00 Å, 1 Ag at 2.46 Å and 1 Ba at 2.81 Å, where O had 1 V at 1.68 Å and 1 Ag at 2.42 Å, and lies 0.4 Å off the site.", "At a charge of −1, DD-RSH-CAM leaves a force of 2.2 eV/Å, net of any in the perfect cell, on an atom, so that state might gain up to some tenths of an eV by relaxing."]}, "run_times": {"this_property": ["Our DFT code, r²SCAN DFPT permittivity and Born charges with their ground state (14 atoms, 4×4×4 k-mesh, further k-points of its own for the field's response): 9 s on 16 vCPUs (AMD EPYC).", "Our DFT code, RPA@r²SCAN dielectric matrix at one q-point with its ground state (14 atoms, 3 k-points, 791 empty bands, 150 eV screening cutoff): 16 s on 16 vCPUs (AMD EPYC).", "Our DFT code, DD-RSH-CAM single point (14 atoms, 24 k-points): 25 s on 16 vCPUs (AMD EPYC).", "Our DFT code, DD-RSH-CAM's screened stand-in single point with band energies (14 atoms, 24 k-points, bands at 2 k-points): 42 s on 16 vCPUs (AMD EPYC).", "Our DFT code, r²SCAN single point (14 atoms, 4×4×4 k-mesh): 8 s on 4 vCPUs (AMD EPYC).", "Our DFT code, HSE06 single point with band energies (14 atoms, 24 k-points, bands at 2 k-points): 29 s on 16 vCPUs (AMD EPYC).", "Our DFT code, r²SCAN single point with band energies (14 atoms, 108 k-points, bands at 4 k-points): 10 s on 4 vCPUs (AMD EPYC).", "Our DFT code, r²SCAN DFPT Γ-point phonons, permittivity and Born charges with their ground state (14 atoms, 4×4×4 k-mesh, further k-points of its own for the field's response): 22 s on 16 vCPUs (AMD EPYC).", "Our DFT code, r²SCAN DFPT Γ-point phonons with their ground state (14 atoms, 192 k-points): 46 s on 16 vCPUs (AMD EPYC).", "pydefect, finite-size charge corrections, 13 runs: 2 to 3 s each on 4 vCPUs, summing to 32 s.", "pydefect, finite-size charge corrections, 2 runs: 4 s each on 16 vCPUs (AMD EPYC).", "Our DFT code, DD-RSH-CAM single point of a supercell, 4 runs (84 atoms, 1 k-point): from 12 min to 28 min (spin-polarised) on 4 vCPUs (Intel Xeon), summing to 71 min.", "Its runs, timed or not, include those on the perfect crystal, and the semilocal search for the defect's structures."]}}